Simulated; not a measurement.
{"formula": "CH4LiO3P", "space_group": "P2_1/c", "property": "Seebeck coefficient against doping and temperature", "of": {"carriers": "electrons"}, "method": {"name": "Boltzmann equation at a constant relaxation time, on HSE06's bands with spin–orbit coupling, as our own script fitted them to its levels and r²SCAN's", "program": "The DFT code and BoltzTraP2 26.3.1", "known_error": "In our only tests with gaps over 1 eV in r²SCAN, on three oxides and TiCoSb, whose gaps reach 2.2 eV, it fell short of all 14 measured coefficients, typically by a third."}, "notes": ["BoltzTraP2 interpolated the bands from 135 k-points that symmetry leaves distinct, and misses further points near the edges by about 3 meV.", "Each mass is that of one parabolic band with as many electrons and the same conductivity or Seebeck coefficient.", "The values without an axis are for grains of all orientations side by side. In so low a symmetry the axes are the conductivity's principal ones, which are found anew at each doping and temperature.", "While one sign of carrier conducts, the coefficient depends on how the relaxation time changes with energy, and not on its length. The second set of values has scattering in proportion to the density of states, which in doped crystals missed measurements by more, nearly always falling short, and sometimes had the wrong sign.", "The highest power factor is sought among the dopings of 10¹⁷ to 10²¹ per cm³ that give the coefficient the carriers' own sign, and leave the Fermi level within 0.5 eV of the gap.", "Doping only moves the Fermi level in the static crystal's bands, which is crude at 10²¹ per cm³. Phonon drag and polarons are left out, and whether the crystal can be so doped or so heated isn't calculated.", "The remaining notes are on the crystal's structure and ground state.", "The gap in r²SCAN+rVV10 is typically 20 to 30% too narrow, by our tests."], "caution": "Some of these results are doubtful; see the notes after them.", "values": {"net_doping_per_cm3": [1e+18, 1e+19, 1e+20, 1e+21], "seebeck_coefficient_microvolt_per_K": {"300 K": [-433, -240, -83, -14], "600 K": [-523, -327, -147, -27], "900 K": [-576, -378, -190, -42]}, "seebeck_coefficient_with_scattering_by_density_of_states_microvolt_per_K": {"300 K": [-383, -194, -53, -7], "600 K": [-472, -277, -104, -13], "900 K": [-523, -326, -142, -20]}, "seebeck_coefficient_by_axis_microvolt_per_K": {"best conducting": {"300 K": [-434, -241, -85, -22], "600 K": [-526, -329, -150, -43], "900 K": [-582, -384, -197, -60]}, "second": {"300 K": [-433, -240, -83, -13], "600 K": [-523, -327, -148, -24], "900 K": [-578, -381, -194, -39]}, "third": {"300 K": [-431, -238, -82, 6], "600 K": [-519, -323, -141, 5], "900 K": [-565, -367, -176, -2]}}, "conductivity_over_relaxation_time_1e18_per_ohm_m_s": {"300 K": [0.044, 0.44, 4.2, 30], "600 K": [0.042, 0.42, 4.1, 29], "900 K": [0.04, 0.4, 3.9, 28]}, "conductivity_over_relaxation_time_by_axis_1e18_per_ohm_m_s": {"best conducting": {"300 K": [0.049, 0.49, 4.7, 40], "600 K": [0.048, 0.47, 4.6, 40], "900 K": [0.046, 0.46, 4.5, 39]}, "second": {"300 K": [0.044, 0.44, 4.2, 35], "600 K": [0.042, 0.42, 4.0, 32], "900 K": [0.04, 0.4, 3.9, 30]}, "third": {"300 K": [0.04, 0.4, 3.8, 15], "600 K": [0.038, 0.38, 3.6, 15], "900 K": [0.035, 0.35, 3.3, 15]}}, "fermi_level_above_the_conduction_band_bottom_eV": {"300 K": [-0.06, 0.0, 0.12, 0.49], "600 K": [-0.19, -0.06, 0.1, 0.49], "900 K": [-0.33, -0.15, 0.06, 0.48]}, "conductivity_mass_in_electron_masses": {"300 K": [0.64, 0.64, 0.67, 0.94], "600 K": [0.66, 0.67, 0.69, 0.97], "900 K": [0.7, 0.7, 0.72, 1.0]}, "seebeck_mass_in_electron_masses": {"300 K": [0.62, 0.62, 0.63, 0.46], "600 K": [0.63, 0.63, 0.64, 0.46], "900 K": [0.63, 0.63, 0.63, 0.47]}, "highest_power_factor_over_relaxation_time_1e10_W_per_m_K2_s": {"300 K": 3.2, "600 K": 8.8, "900 K": 15}, "doping_at_that_power_factor_per_cm3": {"300 K": 4e+19, "600 K": 1e+20, "900 K": 2e+20}, "seebeck_coefficient_at_that_power_factor_microvolt_per_K": {"300 K": -137, "600 K": -136, "900 K": -148}, "gap_of_these_bands_eV": 7.59}, "structure": {"cell": {"a": 9.185, "b": 4.577, "c": 9.256, "beta": 96.82}, "sites": [["Li", "4e", 0.0062, 0.0949, 0.1405], ["H", "4e", 0.2244, 0.6734, 0.538], ["H", "4e", 0.3368, 0.1298, 0.7691], ["H", "4e", 0.4085, 0.0107, 0.2973], ["H", "4e", 0.4489, 0.221, 0.9339], ["C", "4e", 0.3648, 0.1995, 0.35], ["P", "4e", 0.2044, 0.0953, 0.429], ["O", "4e", 0.0962, 0.5586, 0.8189], ["O", "4e", 0.1415, 0.1329, 0.9945], ["O", "4e", 0.2595, 0.6219, 0.057]], "relaxed_in": "r²SCAN+rVV10", "starting_structure": "a measured one from the Crystallography Open Database"}, "ground_state": {"method": "r²SCAN+rVV10", "program": "dft", "energy_above_hull_meV_per_atom": 27, "magnetic_order": "none"}, "notes_on_the_results": {"notes": ["The bands are r²SCAN's, corrected by a fit to HSE06's own levels at 48 k-points. Near the edges the fit misses a point that is left out of it by about 8 meV, on average.", "The bands have a gap of 7.59 eV, against a gap of 6.47 eV in r²SCAN with spin–orbit coupling.", "Within 0.3 eV of their bottom, the conduction bands have minima at Γ (one valley). Near the valence band's top the fit misses one of HSE06's own levels by 41 meV."]}, "run_times": {"this_property": ["r²SCAN single point (40 atoms, 24 k-points): 15 s on 4 vCPUs (AMD EPYC).", "r²SCAN single point (40 atoms, 96 k-points): 13 s on 16 vCPUs (AMD EPYC).", "r²SCAN single point with band energies, 3 runs (40 atoms, 24 k-points): from 9 s (bands at 27 k-points) to 17 s (bands at 84 k-points) on 16 vCPUs (AMD EPYC), summing to 38 s.", "r²SCAN+SOC single point with band energies, 6 runs (40 atoms, 24 k-points): from 13 s (bands at 6 k-points) to 90 s (bands at 61 k-points) on 16 vCPUs (Intel Xeon), summing to 4.1 min.", "Gaussian-process model of a hybrid's correction to the bands, 4 runs: 1 to 2 s each on 4 vCPUs (AMD EPYC), summing to 6 s.", "HSE06+SOC single point with band energies, 3 runs (40 atoms, 12 k-points, light settings): from 2.1 min (bands at 12 k-points) to 3.1 min (bands at 18 k-points) on 32 vCPUs (Intel Xeon), summing to 7.5 min.", "BoltzTraP2, band interpolation and Boltzmann transport (40 atoms, 18 bands, 135 irreducible k-points): 5 s on 4 vCPUs (AMD EPYC).", "BoltzTraP2, band interpolation and search for valleys (40 atoms, 18 bands, 135 irreducible k-points): 3 s on 4 vCPUs (AMD EPYC).", "Together these used 5.3 vCPU-hours."]}}